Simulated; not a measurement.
{"formula": "ScFeOs", "space_group": "Imma", "property": "magnetic ground state among collinear orders", "method": {"name": "r²SCAN", "program": "dft", "known_error": "On metals of V to Ni other than oxides and halides in our tests, it told rightly whether a magnet has a net moment or is an antiferromagnet in 82 of 96, made strong magnets' net moments 14% too large on average, and gave moments to 13 of 22 that have no magnetic order. Its competing phases and elements may have used any of our builds. Put on one zero, their energies agreed within 0.13 meV per atom in nine of ten, but about one magnetic run in fifty ended in another state."}, "notes": ["The moments are spins alone, and a site's is that within a sphere whose radius is about 0.4 of its atom's shortest bond.", "The values with spin–orbit coupling rest on a further run, with no atom moved and the spins started along c. All the others leave it out.", "Moments that are too large can reverse the polarisation's sign, as they do in iron.", "In our tests r²SCAN made most magnetic metals' net moments too large, a few by over half. A weak moment can be several times too large, and even a large one may not be real."], "caution": "Some of these results are doubtful; see the notes after them.", "structure": {"cell": {"a": 5.046, "b": 5.122, "c": 7.284}, "sites": [["Sc", "4e", 0, 0.25, 0.6272], ["Fe", "4c", 0.25, 0.25, 0.25], ["Os", "4a", 0, 0, 0]], "relaxed_in": "r²SCAN", "starting_structure": "a calculated one from the Alexandria database"}, "values": {"magnetic_order": "ferromagnetic", "kind_of_order_is_decided_in_this_method": true, "net_moment_μB_per_formula_unit": 2.41, "magnetisation_T": 0.6, "site_moments_μB": {"Sc": -0.35, "Fe": 2.74, "Os": 0.34}, "spin_polarisation_at_fermi_level_percent": -16, "with_spin_orbit": {"sizes_of_spin_moments_μB": {"Sc": 0.34, "Fe": 2.73, "Os": 0.33}, "net_spin_moment_μB_per_formula_unit": 2.4}, "without_it_on_the_same_k_points": {"sizes_of_spin_moments_μB": {"Sc": 0.35, "Fe": 2.73, "Os": 0.34}, "net_spin_moment_μB_per_formula_unit": 2.4}, "list_of_orders": [{"order": "parallel spins", "energy_meV_per_magnetic_atom": 0}, {"order": "spins opposed in none of the Fe–Fe pairs at 2.52 Å, 1/4 at 4.45 Å and 3/10 at 5.12 Å", "energy_meV_per_magnetic_atom": 54}, {"order": "spins opposed in none of the Fe–Fe pairs at 2.52 Å, half at 4.45 Å and 3/5 at 5.12 Å", "energy_meV_per_magnetic_atom": 89}, {"order": "spins opposed in half of the Fe–Fe pairs at 2.52 Å, half at 4.45 Å and 3/5 at 5.12 Å", "energy_meV_per_magnetic_atom": 160}, {"order": "spins opposed in all of the Fe–Fe pairs at 2.52 Å, all at 4.45 Å and none at 5.12 Å", "energy_meV_per_magnetic_atom": 178}]}, "ground_state": {"method": "r²SCAN", "program": "dft", "energy_above_hull_meV_per_atom": 0}, "notes_on_the_results": {"notes": ["By their coarse meshes of k-points, the list's energies can be several meV off.", "The polarisation is averaged over about 0.1 eV, and is negative since it favours the minority spin.", "The opposed moments on Sc are too small to count in the order's name, and over 0.5 μB they would make it ferrimagnetic.", "This is the lowest state found from 12 collinear starts. The list's distances and energies, per Fe, are from rougher runs with fewer k-points, on the structure relaxed from parallel spins. With the two compared states relaxed and with the full k-points, the best other state of short period (spins opposed in none of the pairs at 2.52 Å, half at 4.45 Å and 3/5 at 5.12 Å) lies 86 meV per Fe higher. An order that turns over less often, as with two layers up and two down, or unevenly, as with one spin in four, lies closer to parallel spins, at +54 meV per Fe in the rougher runs, but isn't counted as the best other state. The list leaves out further states, from +163 up."]}}